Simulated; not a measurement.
{"subject": "A step of wet etching: the Si–Ge bond of Si(GeH₃)(OH)₂–GeH₃, attacked in water by HF₂⁻, with 6 further water molecules", "context": "The cluster is a free molecule that stands for one site of SiGe, with no lattice to hold it. The etchant is met in buffered and dilute HF. Clusters and etchants are crossed systematically, so this needn't be a workable etch, and one step's rate isn't a film's etch rate.", "cluster_smiles": "O[Si:1](O)([GeH3])[GeH3:2]", "etchant_smiles": "[F-:3].F", "numbered_atoms": "1 is the centre, 2 leaves it, and 3 or an atom like it attacks. Protons on N, O, S and halogens are free to move, so the names are of the starting forms.", "total_charge": -1, "method": {"search": "A learned potential (OrbMol-v2), with a correction for the solvent that we fitted to DFT, searched at random for the complexes, intermediates and saddles, with protons passing directly or by way of the other molecules. It kept only paths on which the named etchant breaks the named bond, though a water may bind the centre too, and which leave the cluster's other bonds whole. So an attack by another of the molecules, on another bond or on a capping group may be faster. Most of that search ran on a quicker network that we taught to copy the potential, which then refined the lowest. All structures are closed shells, so no path by way of radicals, or of the solid's own electrons and holes, was searched.", "structures_and_vibrations": "B3LYP-D4 in PySCF, in a C-PCM continuum of water with SMD's radii (but at least 2 Å for metals), then converged the lowest candidates, followed each saddle downhill to both its ends by relaxations in short steps, and gave the vibrations, by differences of its forces. Its basis is def2-SVP on H to F, and def2-TZVP on heavier atoms without the main groups' f functions, with diffuse functions on N, chalcogens and halogens. Every structure, vibration and energy here is from DFT or beyond. ", "energies": "Final energies are single points by PySCF, in the def2-TZVPD basis with density fitting, in SMD's continuum of water at 25 °C, with SMD18's radii for Br and I and at least 2 Å for each metal. Elements past Kr have def2's scalar-relativistic core potentials, and there is no other relativity, no spin–orbit coupling and no counterpoise correction. The second continuum is C-PCM, with 1.2 times the van der Waals radii (1.32 Å for H, and at least 2.4 Å for metals) and no surface tensions. The values in a vacuum are on the same structures. There most ions with two or more negative charges don't bind their last electrons, which only the basis holds in. CCSD(T) is a composite estimate of its basis limit in a vacuum, with ωB97M-V's solvation energy added: Hartree–Fock in quadruple zeta, MP2's correlation extrapolated from triple and quadruple zeta (both by PySCF), and Psi4's DLPNO-CCSD(T) less its local MP2 in triple zeta, with its normal cut-offs, but for a tight one on pairs and looser ones on triples. The bases are jun-cc-pV(n+d)Z for H, B to F and Al to Cl, cc-pwCVnZ for the d block, and aug-cc-pwCVnZ less its highest diffuse shell for the heavier p block, with core potentials from Cu on. The d block's outer cores and the heavier p block's d shells are correlated, and other cores are frozen. On 14 small reactions of ours, the local approximation was 0.014 eV (0.6% of their mean size) from canonical CCSD(T) on average, and at most 0.04 eV (3%), and bound every complex a little too weakly.", "charges_and_bond_orders": "Charges, Wiberg's bond orders (both in intrinsic atomic orbitals) and frontier levels are ωB97M-V's in SMD. Atoms are numbered by their lines in that point's own structure, and angles are in degrees.", "free_energies": "A free energy adds to each method's energy the zero-point and thermal terms of a rigid rotor and harmonic oscillator, with Grimme's free-rotor entropy for soft modes, at 1 mol/L. Each state is the lowest arrangement that was found for it, with no symmetry number or entropy of conformers, so values are for one bond. Changes of conformer and of hydrogen bonds, the moves of protons away from an intermediate's centre or within the reactants' and products' complexes, and a metal's uptake of water are all taken to be fast.", "barriers_and_rates": "The barrier is the largest rise in free energy along the path, from the separate reactants, their complex, or any intermediate that is reached before that rise's top. B3LYP-D4, with estimated thermal terms, judges which minima off the path are so reached. But where such a minimum seemed deep enough to raise the barrier, and its way in lay within about 30 kJ/mol of that top, ωB97M-V at 25 °C settles it for all methods. Every method's barrier is along the path that is lowest by ωB97M-V, which needn't be its own lowest. Rates are Eyring's, with no tunnelling or recrossing. The continuum is that of pure water at 25 °C at every temperature, which is a rough stand-in for a hot or concentrated bath, and its own entropy is counted in the energy. Bringing molecules together costs a gas's entropy here, so a barrier from the separate reactants probably grows too fast with temperature, by roughly 15 kJ/mol in 100 K, and these rates give no reliable activation energy."}, "known_errors": "These calculations missed their check against measurements, in every method. On 31 measured rates of molecules in water, ωB97M-V's barriers are 13 kJ/mol (17%) off on average, which is over a hundredfold in rate. It orders 49 of 53 clearly different pairs of molecules' rates rightly, but its differences are about as far off as the measured ones are large. Against 19 etch rates of Si, Ge and their compounds, each taken as one site's barrier, it's 27 kJ/mol (30%) off, and orders only 16 of 21 clear pairs rightly, so it doesn't predict selectivities. Its 22 activation energies are 30 kJ/mol (51%) too low on average. No molecule tested an oxidation, fluoride's attack on Si, or any bond of Si or Ge but Si–O, and nothing tested HfO₂, ZrO₂, a low-k film or any III–V compound but AlN. For bonds of Ge, ωB97M-V rightly makes SiGe slower than Si in TMAH, but with a barrier 40 kJ/mol (46%) too high. That of Ge in H₂O₂ is 57 (83%) too high, which wrongly makes it slower than Si there, though it really etches far faster. In our own tests, three new searches in place of the one, with an earlier and less thorough way of following them up, moved 102 barriers by 4 kJ/mol (6%) on average, 13 of them by over 10, and by at most 26. Converging and vibrating the structures again in a triple-zeta basis on every atom moved 21 smaller cases' barriers by 1.2 kJ/mol (1.4%) on average, and by at most 4. The forces leave out the grid's response. Adding it, on a finer grid, moved 34 structures' free energies by 0.3 kJ/mol on average (0.4% of a typical barrier), and by at most 3.", "separate_reactants": {"about": "The zero of every level is the cluster alone at 1 mol/L, and the etchant together with its waters at 1 mol/L, each in the continuum.", "cluster": {"centre": "Si2", "centre's_charge": 1.14, "centre's_neighbours": [{"atoms": "Si2–Ge5", "group": "GeH₃, which leaves", "length_ang": 2.399, "bond_order": 0.91, "charge": 0.15}, {"atoms": "Si2–O1", "group": "OH", "length_ang": 1.664, "bond_order": 0.75, "charge": -0.91, "hydrogen_bonds_accepted": 0, "angle_from_the_leaving_atom": 110}, {"atoms": "Si2–O3", "group": "OH", "length_ang": 1.664, "bond_order": 0.75, "charge": -0.91, "hydrogen_bonds_accepted": 0, "angle_from_the_leaving_atom": 110}, {"atoms": "Si2–Ge4", "group": "GeH₃", "length_ang": 2.386, "bond_order": 0.94, "charge": 0.19, "angle_from_the_leaving_atom": 115}], "highest_filled_eV": -9.09, "lowest_empty_eV": 0.843}, "etchant_with_its_waters": {"molecules": "HF₂⁻ + 6 H₂O", "highest_filled_eV": -11.17}}, "mechanism": "associative: the centre takes a new group, and the bond breaks afterwards", "lowest_path_found": [{"point": "the reactants' complex", "molecules": "Ge₂SiH₈O₂ + F⁻ + HF + 6 H₂O", "free_energy_at_25_C_kJ_per_mol": {"PBE0-D3(BJ)": 9.5, "r²SCAN-D4": 10.4, "LC-ωPBE-D3(BJ)": 17.3, "ωB97M-V in C-PCM": 20.3}, "energy_without_thermal_terms_by_ωB97M-V_kJ_per_mol": -35.7, "centre": "Si2", "centre's_charge": 1.12, "centre's_neighbours": [{"atoms": "Si2–Ge5", "group": "GeH₃, which leaves", "length_ang": 2.395, "bond_order": 0.92, "charge": 0.17}, {"atoms": "Si2–O1", "group": "OH", "length_ang": 1.661, "bond_order": 0.75, "charge": -0.89, "hydrogen_bonds_accepted": 1, "angle_from_the_leaving_atom": 110}, {"atoms": "Si2–O3", "group": "OH", "length_ang": 1.652, "bond_order": 0.78, "charge": -0.91, "hydrogen_bonds_accepted": 1, "angle_from_the_leaving_atom": 105}, {"atoms": "Si2–Ge4", "group": "GeH₃", "length_ang": 2.396, "bond_order": 0.92, "charge": 0.17, "angle_from_the_leaving_atom": 113}]}, {"point": "saddle 1", "what": "Between the two ends of its descents, Si2–F6 forms.", "unstable_mode_per_cm": "88i", "that_mode_mostly_changes": ["Si2–F6"], "free_energy_at_25_C_kJ_per_mol": {"ωB97M-V": 49.1, "PBE0-D3(BJ)": 49.7, "r²SCAN-D4": 47.7, "LC-ωPBE-D3(BJ)": 49.2, "ωB97M-V in C-PCM": 45.2}, "energy_without_thermal_terms_by_ωB97M-V_kJ_per_mol": -11.9, "centre": "Si2", "centre's_charge": 1.15, "centre's_neighbours": [{"atoms": "Si2–Ge5", "group": "GeH₃, which leaves", "length_ang": 2.389, "bond_order": 0.91, "charge": 0.17}, {"atoms": "Si2–O1", "group": "OH", "length_ang": 1.676, "bond_order": 0.72, "charge": -0.88, "hydrogen_bonds_accepted": 1, "angle_from_the_leaving_atom": 114}, {"atoms": "Si2–O3", "group": "OH", "length_ang": 1.725, "bond_order": 0.63, "charge": -0.89, "hydrogen_bonds_accepted": 1, "angle_from_the_leaving_atom": 103}, {"atoms": "Si2–Ge4", "group": "GeH₃", "length_ang": 2.39, "bond_order": 0.91, "charge": 0.17, "angle_from_the_leaving_atom": 120}, {"atoms": "Si2–F6", "group": "F", "length_ang": 2.212, "bond_order": 0.2, "charge": -0.66, "hydrogen_bonds_accepted": 2, "angle_from_the_leaving_atom": 79}]}, {"point": "intermediate 1", "what": "an adduct", "molecules": "Ge₂SiH₈O₂F⁻ + HF + 6 H₂O", "free_energy_at_25_C_kJ_per_mol": {"ωB97M-V": 31.0, "PBE0-D3(BJ)": 30.6, "r²SCAN-D4": 26.3, "LC-ωPBE-D3(BJ)": 38.3, "ωB97M-V in C-PCM": 20.6}, "energy_without_thermal_terms_by_ωB97M-V_kJ_per_mol": -33.2, "centre": "Si2", "centre's_charge": 1.29, "centre's_neighbours": [{"atoms": "Si2–Ge5", "group": "GeH₃, which leaves", "length_ang": 2.42, "bond_order": 0.85, "charge": 0.12}, {"atoms": "Si2–O1", "group": "OH", "length_ang": 1.683, "bond_order": 0.7, "charge": -0.89, "hydrogen_bonds_accepted": 1, "angle_from_the_leaving_atom": 120}, {"atoms": "Si2–O3", "group": "OH", "length_ang": 1.704, "bond_order": 0.67, "charge": -0.88, "hydrogen_bonds_accepted": 1, "angle_from_the_leaving_atom": 121}, {"atoms": "Si2–Ge4", "group": "GeH₃", "length_ang": 2.489, "bond_order": 0.76, "charge": 0.01, "angle_from_the_leaving_atom": 95}, {"atoms": "Si2–F6", "group": "F", "length_ang": 1.808, "bond_order": 0.4, "charge": -0.63, "hydrogen_bonds_accepted": 1, "angle_from_the_leaving_atom": 85}]}, {"point": "saddle 2", "what": "Between the two ends of its descents, Si2–Ge5 breaks.", "unstable_mode_per_cm": "106i", "that_mode_mostly_changes": ["Si2–Ge5"], "free_energy_at_25_C_kJ_per_mol": {"ωB97M-V": 41.5, "PBE0-D3(BJ)": 39.4, "r²SCAN-D4": 38.3, "LC-ωPBE-D3(BJ)": 57.1, "ωB97M-V in C-PCM": 34.3}, "energy_without_thermal_terms_by_ωB97M-V_kJ_per_mol": -15.7, "centre": "Si2", "centre's_charge": 1.49, "centre's_neighbours": [{"atoms": "Si2–Ge5", "group": "GeH₃, which leaves", "length_ang": 3.024, "bond_order": 0.33, "charge": -0.27}, {"atoms": "Si2–O1", "group": "OH", "length_ang": 1.652, "bond_order": 0.74, "charge": -0.89, "hydrogen_bonds_accepted": 1, "angle_from_the_leaving_atom": 83}, {"atoms": "Si2–O3", "group": "OH", "length_ang": 1.677, "bond_order": 0.69, "charge": -0.87, "hydrogen_bonds_accepted": 1, "angle_from_the_leaving_atom": 84}, {"atoms": "Si2–Ge4", "group": "GeH₃", "length_ang": 2.376, "bond_order": 0.91, "charge": 0.16, "angle_from_the_leaving_atom": 82}, {"atoms": "Si2–F6", "group": "F", "length_ang": 1.674, "bond_order": 0.53, "charge": -0.63, "hydrogen_bonds_accepted": 0, "angle_from_the_leaving_atom": 177}]}, {"point": "intermediate 2", "what": "an intermediate with the bond broken and a new group on the centre", "molecules": "GeSiH₅O₂F + GeH₃⁻ + HF + 6 H₂O", "free_energy_at_25_C_kJ_per_mol": {"ωB97M-V": 16.9, "PBE0-D3(BJ)": 12.9, "r²SCAN-D4": 10.3, "LC-ωPBE-D3(BJ)": 33.6, "ωB97M-V in C-PCM": 9.1}, "energy_without_thermal_terms_by_ωB97M-V_kJ_per_mol": -33.5, "centre": "Si2", "centre's_charge": 1.6, "centre's_neighbours": [{"atoms": "Si2–Ge5", "group": "GeH₃, which leaves", "length_ang": 4.188, "bond_order": 0, "charge": -0.35}, {"atoms": "Si2–O1", "group": "OH", "length_ang": 1.627, "bond_order": 0.8, "charge": -0.91, "hydrogen_bonds_accepted": 1, "angle_from_the_leaving_atom": 93}, {"atoms": "Si2–O3", "group": "OH", "length_ang": 1.642, "bond_order": 0.74, "charge": -0.9, "hydrogen_bonds_accepted": 1, "angle_from_the_leaving_atom": 46}, {"atoms": "Si2–Ge4", "group": "GeH₃", "length_ang": 2.376, "bond_order": 0.91, "charge": 0.16, "angle_from_the_leaving_atom": 84}, {"atoms": "Si2–F6", "group": "F", "length_ang": 1.626, "bond_order": 0.61, "charge": -0.59, "hydrogen_bonds_accepted": 0, "angle_from_the_leaving_atom": 148}]}, {"point": "saddle 3", "what": "Between the two ends of its descents, H15 moves from O3 to Ge5.", "unstable_mode_per_cm": "1168i", "that_mode_mostly_changes": ["O3–H15", "Ge5–H15"], "free_energy_at_25_C_kJ_per_mol": {"ωB97M-V": 26.3, "PBE0-D3(BJ)": 20.0, "r²SCAN-D4": 8.5, "LC-ωPBE-D3(BJ)": 36.5, "ωB97M-V in C-PCM": 17.0}, "energy_without_thermal_terms_by_ωB97M-V_kJ_per_mol": -13.1, "centre": "Si2", "centre's_charge": 1.59, "centre's_neighbours": [{"atoms": "Si2–Ge5", "group": "GeH₃, which leaves", "length_ang": 4.153, "bond_order": 0, "charge": -0.15}, {"atoms": "Si2–O1", "group": "OH", "length_ang": 1.642, "bond_order": 0.76, "charge": -0.91, "hydrogen_bonds_accepted": 1, "angle_from_the_leaving_atom": 148}, {"atoms": "Si2–O3", "group": "OH", "length_ang": 1.619, "bond_order": 0.82, "charge": -0.94, "hydrogen_bonds_accepted": 2, "angle_from_the_leaving_atom": 40}, {"atoms": "Si2–Ge4", "group": "GeH₃", "length_ang": 2.381, "bond_order": 0.89, "charge": 0.13, "angle_from_the_leaving_atom": 78}, {"atoms": "Si2–F6", "group": "F", "length_ang": 1.631, "bond_order": 0.6, "charge": -0.59, "hydrogen_bonds_accepted": 0, "angle_from_the_leaving_atom": 102}], "other_changing_bonds": [{"atoms": "O3–H15", "length_ang": 1.224, "bond_order": 0.4}, {"atoms": "Ge5–H15", "length_ang": 1.875, "bond_order": 0.52}], "other_imaginary_modes_counted_as_real_per_cm": ["21i"]}, {"point": "the products' complex", "molecules": "GeSiH₅O₂F + GeH₄ + F⁻ + 6 H₂O", "free_energy_at_25_C_kJ_per_mol": {"ωB97M-V": -82.0, "PBE0-D3(BJ)": -69.8, "r²SCAN-D4": -81.1, "LC-ωPBE-D3(BJ)": -75.6, "ωB97M-V in C-PCM": -84.1}, "energy_without_thermal_terms_by_ωB97M-V_kJ_per_mol": -137.3, "centre": "Si2", "centre's_charge": 1.6, "centre's_neighbours": [{"atoms": "Si2–Ge5", "group": "GeH₄, which leaves", "length_ang": 4.226, "bond_order": 0, "charge": 0.39}, {"atoms": "Si2–O1", "group": "OH", "length_ang": 1.625, "bond_order": 0.79, "charge": -0.92, "hydrogen_bonds_accepted": 1}, {"atoms": "Si2–O3", "group": "OH", "length_ang": 1.635, "bond_order": 0.79, "charge": -0.91, "hydrogen_bonds_accepted": 1}, {"atoms": "Si2–Ge4", "group": "GeH₃", "length_ang": 2.381, "bond_order": 0.91, "charge": 0.15}, {"atoms": "Si2–F6", "group": "F", "length_ang": 1.629, "bond_order": 0.6, "charge": -0.59, "hydrogen_bonds_accepted": 0}]}], "barrier": {"at_25_C_kJ_per_mol": {"ωB97M-V": 49.1, "PBE0-D3(BJ)": 49.7, "r²SCAN-D4": 47.7, "LC-ωPBE-D3(BJ)": 57.1, "ωB97M-V in C-PCM": 45.2}, "range_over_the_methods_kJ_per_mol": 11.9, "that_range_as_percent_of_ωB97M-V's_barrier": 24, "by_ωB97M-V_it_runs": "from the separate reactants to saddle 1", "its_parts_by_ωB97M-V_kJ_per_mol": {"energy_in_a_vacuum": -42.3, "the_continuum": 30.4, "zero_point_energy": 5.4, "thermal_enthalpy": 0.1, "minus_T_times_entropy": 55.4}, "the_same_rise_by_the_structures'_B3LYP-D4_kJ_per_mol": 48.2}, "rates": [{"celsius": 25, "barrier_by_ωB97M-V_kJ_per_mol": 49.1, "log10_of_the_rate_per_second_with_1_mol_per_L_of_etchant": {"ωB97M-V": 4.2, "PBE0-D3(BJ)": 4.1, "r²SCAN-D4": 4.4, "LC-ωPBE-D3(BJ)": 2.8, "ωB97M-V in C-PCM": 4.9}, "log10_of_the_dilute_rate_constant_from_the_separate_reactants_by_ωB97M-V_L_per_mol_s": 4.2}, {"celsius": 80, "barrier_by_ωB97M-V_kJ_per_mol": 60.2, "log10_of_the_rate_per_second_with_1_mol_per_L_of_etchant": {"ωB97M-V": 4.0, "PBE0-D3(BJ)": 3.9, "r²SCAN-D4": 4.2, "LC-ωPBE-D3(BJ)": 2.8, "ωB97M-V in C-PCM": 4.5}}], "net_reaction": {"about": "That bond's reaction with the neutral reagent, between separate molecules in the continuum with no explicit water, each at 1 mol/L but for water, which is pure. Against eight measured equilibria, ωB97M-V's net reactions are 28 kJ/mol (109%) too favourable for the four in which HF replaces a borate's OH, and 6 (47%) off on average for the rest. Against the NBS tables (Wagman et al., J. Phys. Chem. Ref. Data 11, Suppl. 2, 1982), ωB97M-V in SMD hydrates a lone HF 14 kJ/mol (43%) too weakly, and a water 4 kJ/mol (16%) too strongly, which by itself makes the side with HF too high.", "smiles": "F + O[Si](O)([GeH3])[GeH3] >> O[Si](O)(F)[GeH3] + [GeH4]", "free_energy_at_25_C_kJ_per_mol": {"ωB97M-V": -146.1, "PBE0-D3(BJ)": -128.3, "r²SCAN-D4": -145.7, "LC-ωPBE-D3(BJ)": -135.7, "CCSD(T)": -141.7, "ωB97M-V in C-PCM": -146.4}, "energy_without_thermal_terms_by_ωB97M-V_kJ_per_mol": -138.9}, "starts_in_the_search": 8935, "series": ["Si–GeH₃, with OH or GeH₃ on the centre, in which what changes is the number of GeH₃ groups on the centre", "Si(GeH₃)–GeH₃, with H or OH on the centre, in which what changes is the number of OH groups on the centre", "Si(GeH₃)–GeH₃, with OH or F on the centre, in which what changes is the number of F groups on the centre", "M(OH)₂ with two M′H₃ groups, one of which leaves, in which what changes is the elements M and M′", "Si(GeH₃)(OH)₂–GeH₃ with each etchant"], "structures_ang": {"the separate cluster": ["O -1.335 -1.035 1.150", "Si -0.541 0.064 0.185", "O -1.574 1.255 -0.349", "Ge 1.015 1.164 1.622", "Ge 0.428 -1.064 -1.697", "H -1.884 -1.717 0.731", "H -2.167 1.060 -1.092", "H 0.290 1.842 2.804", "H 2.030 0.153 2.190", "H 1.793 2.245 0.845", "H 1.190 -0.071 -2.600", "H 1.421 -2.152 -1.238", "H -0.665 -1.744 -2.552"], "the reactants' complex": ["O 0.598 0.278 1.229", "Si 1.831 0.378 0.120", "O 1.451 -0.414 -1.279", "Ge 2.180 2.721 -0.235", "Ge 3.776 -0.747 0.947", "F -2.194 -1.763 -1.557", "F -2.742 -2.063 2.321", "O -1.761 2.531 -1.701", "O -1.765 1.516 0.845", "O -0.726 0.129 -2.638", "O 0.058 -2.882 -0.762", "O -3.214 -0.725 0.448", "O -0.093 -2.180 1.897", "H 0.330 -0.644 1.542", "H -1.999 2.061 1.612", "H 2.598 3.417 1.079", "H 3.311 2.947 -1.262", "H 0.918 3.436 -0.762", "H 4.243 -0.142 2.289", "H 3.491 -2.248 1.180", "H 4.953 -0.642 -0.048", "H -2.988 -1.408 1.396", "H -1.766 2.264 -0.751", "H -1.057 3.194 -1.764", "H -2.730 0.133 0.592", "H -0.872 1.128 1.041", "H -1.332 -0.564 -2.263", "H -1.106 0.994 -2.354", "H -0.815 -2.522 -1.073", "H 0.685 -2.164 -0.986", "H 0.638 -0.136 -1.811", "H -2.796 -1.159 -0.389", "H -0.052 -2.551 0.980", "H -1.054 -2.173 2.119"], "saddle 1": ["O 0.831 -0.253 1.374", "Si 1.725 -0.037 -0.028", "O 2.630 1.337 0.491", "Ge 0.694 1.036 -1.898", "Ge 3.418 -1.683 -0.385", "F 0.527 -1.718 -0.823", "F -3.083 -2.188 1.615", "O -0.397 -2.732 1.420", "O -2.889 1.731 0.238", "O -0.803 1.905 1.947", "O -1.727 -1.794 -2.110", "O -3.445 -0.838 -0.296", "O 1.172 3.622 0.976", "H 0.351 -1.109 1.477", "H -2.578 2.121 -0.594", "H 0.962 0.258 -3.207", "H -0.839 1.133 -1.748", "H 1.211 2.479 -2.129", "H 3.566 -2.029 -1.886", "H 4.822 -1.231 0.099", "H 3.101 -3.007 0.350", "H -3.252 -1.565 0.756", "H -0.158 -2.563 0.478", "H -1.364 -2.584 1.481", "H -3.214 0.115 -0.101", "H -2.110 1.807 0.856", "H -0.191 2.620 1.659", "H -0.267 1.088 1.810", "H -0.840 -1.748 -1.657", "H -1.648 -1.205 -2.875", "H 3.216 1.194 1.251", "H -2.810 -1.151 -1.003", "H 1.765 2.849 0.803", "H 1.624 4.139 1.658"], "intermediate 1": ["O 1.069 -0.199 0.822", "Si 1.738 -0.060 -0.716", "O 0.799 0.646 -1.951", "Ge 2.659 2.186 -0.168", "Ge 3.879 -1.070 -1.216", "F 1.042 -1.663 -1.178", "F -4.342 -0.166 1.022", "O -2.288 -0.256 2.851", "O -1.408 2.000 -0.866", "O -0.604 1.683 1.786", "O -1.538 -2.286 -1.030", "O -3.095 -0.071 -0.993", "O -0.668 -2.171 1.659", "H 0.535 -1.004 1.042", "H -0.607 1.622 -1.294", "H 3.561 2.789 -1.295", "H 1.654 3.347 0.130", "H 3.606 2.213 1.076", "H 5.093 -0.179 -0.845", "H 4.104 -2.424 -0.492", "H 4.034 -1.378 -2.730", "H -3.782 -0.122 0.113", "H -3.072 -0.220 2.263", "H -1.737 0.509 2.572", "H -2.471 0.713 -0.958", "H -1.173 2.030 0.089", "H -0.148 2.386 2.272", "H 0.104 1.053 1.487", "H -0.588 -2.094 -1.213", "H -1.782 -3.022 -1.611", "H 0.337 0.000 -2.509", "H -2.520 -0.879 -1.050", "H -1.114 -2.372 0.811", "H -1.276 -1.542 2.118"], "saddle 2": ["O -1.226 0.040 -0.427", "Si -0.902 1.560 -0.988", "O 0.454 2.315 -0.353", "Ge -1.749 2.211 -3.110", "Ge 1.125 0.108 -2.701", "F -1.957 2.402 0.002", "F 0.229 -2.765 3.179", "O 2.730 -0.600 0.781", "O -2.753 -0.316 1.721", "O -0.675 -0.203 3.439", "O 1.286 -2.832 1.065", "O 1.231 1.327 2.102", "O -0.532 -2.537 -0.874", "H -1.853 -0.030 0.352", "H 1.272 2.100 -0.827", "H -0.692 3.060 -3.849", "H -2.022 0.958 -3.968", "H -3.061 3.042 -3.059", "H 2.489 -0.310 -1.977", "H 1.799 0.608 -4.051", "H 0.739 -1.351 -3.204", "H 2.241 0.109 1.264", "H 2.638 -0.374 -0.163", "H 0.705 -2.798 2.209", "H -3.365 0.412 1.911", "H -2.037 -0.245 2.410", "H -0.002 0.354 2.986", "H -0.323 -1.119 3.391", "H 0.603 -2.761 0.337", "H 1.849 -2.010 0.972", "H 1.712 1.986 2.625", "H 0.910 1.802 1.300", "H -0.079 -2.556 -1.734", "H -0.784 -1.585 -0.763"], "intermediate 2": ["O -1.884 0.039 -0.163", "Si -1.457 1.531 -0.652", "O 0.147 1.846 -0.496", "Ge -2.258 1.884 -2.861", "Ge 1.982 0.128 -2.587", "F -2.123 2.592 0.384", "F -0.560 -2.914 2.618", "O 2.707 -1.060 0.852", "O -1.981 -0.631 2.331", "O -0.527 1.312 3.601", "O 0.824 -2.948 0.706", "O 1.543 1.284 1.789", "O -0.677 -2.167 -1.371", "H -1.902 -0.227 0.822", "H 0.755 1.394 -1.176", "H -1.804 3.260 -3.384", "H -1.688 0.793 -3.787", "H -3.796 1.816 -2.902", "H 3.171 -0.712 -1.909", "H 2.775 0.407 -3.942", "H 1.229 -1.176 -3.146", "H 2.318 -0.223 1.202", "H 2.914 -0.865 -0.082", "H 0.083 -2.928 1.738", "H -1.477 -1.463 2.476", "H -1.487 0.066 2.833", "H -0.964 2.174 3.522", "H 0.248 1.361 2.990", "H 0.272 -2.681 -0.085", "H 1.532 -2.245 0.787", "H 2.216 1.966 1.942", "H 1.063 1.567 0.972", "H -0.053 -1.796 -2.024", "H -1.139 -1.383 -0.995"], "saddle 3": ["O -2.124 -0.250 0.312", "Si -1.680 0.932 -0.738", "O -0.098 0.863 -1.075", "Ge -2.365 3.106 -0.052", "Ge 1.343 3.329 -2.277", "F -2.525 0.538 -2.076", "F -0.567 -2.850 3.374", "O 2.580 -2.207 0.988", "O 0.778 -1.516 -2.132", "O -0.784 -0.243 2.598", "O 0.351 -3.653 1.348", "O 1.488 0.292 1.074", "O -1.200 -2.786 -0.649", "H -1.669 -0.265 1.209", "H 0.462 1.835 -1.563", "H -2.022 4.153 -1.130", "H -3.882 3.166 0.221", "H -1.627 3.497 1.245", "H 0.600 4.144 -3.407", "H 2.748 3.147 -2.975", "H 1.697 4.517 -1.299", "H 2.250 -1.274 0.963", "H 3.016 -2.350 0.134", "H -0.148 -3.230 2.452", "H 0.532 -0.624 -1.783", "H 1.623 -1.723 -1.704", "H 0.100 -0.048 2.212", "H -0.718 -1.162 2.940", "H -0.258 -3.364 0.605", "H 1.203 -3.156 1.192", "H 2.056 1.056 1.261", "H 0.968 0.534 0.266", "H -0.499 -2.426 -1.245", "H -1.629 -1.981 -0.290"]}, "run_times": ["search by a learned potential (OrbMol-v2) plus a model of solvation (34 atoms): 758 s on 32 vCPUs (AMD EPYC).", "convergence of saddles, with the descents to their ends, by B3LYP-D4 in C-PCM water, in PySCF, 3 runs (34 atoms): 1,106 to 1,723 s each on 16 vCPUs (AMD EPYC, Intel Xeon).", "relaxation of the lowest candidates by B3LYP-D4 in C-PCM water, in PySCF, 4 runs (34 atoms): 600 to 1,260 s each on 16 vCPUs (AMD EPYC, Intel Xeon).", "vibrations by B3LYP-D4 in C-PCM water, in PySCF, 7 runs (34 atoms): 1,057 to 1,950 s each on 32 vCPUs (AMD EPYC, Intel Xeon).", "search by a learned potential (OrbMol-v2) plus a model of solvation, 2 runs (13 to 21 atoms): 92 to 1,103 s each on 16 vCPUs (AMD EPYC, Intel Xeon).", "relaxation of the lowest candidates by B3LYP-D4 in C-PCM water, in PySCF, 5 runs (2 to 21 atoms): 12 to 281 s each on 4 vCPUs (AMD EPYC, Intel Xeon).", "vibrations by B3LYP-D4 in C-PCM water, in PySCF, 2 runs (13 to 21 atoms): 135 to 340 s each on 16 vCPUs (AMD EPYC).", "search by a learned potential (OrbMol-v2) plus a model of solvation, 3 runs (2 to 10 atoms): 11 to 236 s each on 4 vCPUs (AMD EPYC).", "vibrations by B3LYP-D4 in C-PCM water, in PySCF, 3 runs (2 to 10 atoms): 7 to 152 s each on 4 vCPUs (AMD EPYC, Intel Xeon).", "def2-TZVPD single points in PySCF, in four functionals in SMD water, and in ωB97M-V also in C-PCM and a vacuum, 7 runs (34 atoms): 1,166 to 1,781 s each on 8 vCPUs (AMD EPYC, Intel Xeon).", "def2-TZVPD single points in PySCF, in four functionals in SMD water, and in ωB97M-V also in C-PCM and a vacuum, 5 runs (2 to 21 atoms): 11 to 374 s each on 4 vCPUs (AMD EPYC)."]}